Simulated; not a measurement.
{"formula": "C26H22Ag2F14O4S2", "space_group": "P-1", "property": "Bader charges", "method": {"name": "r²SCAN+rVV10, with Bader's analysis of the density", "program": "our DFT code", "known_error": "In our tests on over 100 crystals, our DFT code's and VASP's mean charges of an element differed by 0.01 e in the median, and by about 0.3 e at most, in perchlorates, where our DFT code's match a calculation with all the electrons."}, "notes": ["Sites are numbered by element in the order of the structure's list, and are given only where an element's atoms differ by 0.05 e or more.", "A Bader charge is not an oxidation state: in a salt it's usually smaller, and in an alloy it also counts how the atoms share the space.", "Our own script averages the atoms' charges, and gives any maximum of the density on a bond between two like atoms of a non-metal or metalloid to those atoms.", "The remaining notes are on the crystal's structure and ground state.", "r²SCAN+rVV10 puts Cu's and Ag's filled d levels too high, so such a compound's gap is typically 0.6 to 1.1 eV too narrow, and can close."], "structure": {"cell": {"a": 4.825, "b": 11.876, "c": 13.113, "alpha": 96.92, "beta": 88.45, "gamma": 97.9}, "sites": [["Ag", "2i", 0.254, 0.0495, 0.4478], ["H", "2i", 0.0017, 0.6746, 0.5715], ["H", "2i", 0.0491, 0.314, 0.0795], ["H", "2i", 0.1, 0.2866, 0.2609], ["H", "2i", 0.1542, 0.7324, 0.4616], ["H", "2i", 0.2008, 0.4891, 0.5414], ["H", "2i", 0.3375, 0.7998, 0.0237], ["H", "2i", 0.3057, 0.5305, 0.4205], ["H", "2i", 0.3233, 0.0599, 0.0561], ["H", "2i", 0.3823, 0.2998, 0.4908], ["H", "2i", 0.3688, 0.0328, 0.2382], ["H", "2i", 0.4939, 0.6576, 0.6291], ["C", "2i", 0.0728, 0.7619, 0.7832], ["C", "2i", 0.1009, 0.747, 0.8857], ["C", "2i", 0.1298, 0.153, 0.6732], ["C", "2i", 0.2235, 0.2266, 0.7759], ["C", "2i", 0.1916, 0.7201, 0.5411], ["C", "2i", 0.3172, 0.8113, 0.9438], ["C", "2i", 0.266, 0.8406, 0.7387], ["C", "2i", 0.3648, 0.3485, 0.7605], ["C", "2i", 0.3888, 0.4363, 0.8585], ["C", "2i", 0.375, 0.5324, 0.4997], ["C", "2i", 0.4395, 0.6562, 0.5482], ["C", "2i", 0.5067, 0.8904, 0.8992], ["C", "2i", 0.4827, 0.9055, 0.7965], ["O", "2i", 0.1098, 0.9009, 0.327], ["O", "2i", 0.3137, 0.1561, 0.6043], ["S", "2i", 0.2372, 0.8643, 0.608], ["F", "2i", 0.005, 0.2373, 0.8415], ["F", "2i", 0.1398, 0.4628, 0.8911], ["F", "2i", 0.2127, 0.391, 0.6921], ["F", "2i", 0.4081, 0.173, 0.8218], ["F", "2i", 0.3745, 0.6552, 0.2774], ["F", "2i", 0.5094, 0.3943, 0.9336], ["F", "2i", 0.5482, 0.5322, 0.8371]], "relaxed_in": "r²SCAN+rVV10", "starting_structure": "a measured one from the Crystallography Open Database"}, "values": {"mean_charges_e": {"Ag": 0.58, "H": 0.05, "C": 0.46, "O": -1.22, "S": 0.01, "F": -0.67}, "charges_of_unlike_sites_e": {"H1": 0.04, "H2": 0.07, "H3": 0.05, "H4": 0.08, "H5": 0.0, "H6": 0.08, "H7": 0.0, "H8": 0.06, "H9": 0.03, "H10": 0.1, "H11": 0.0, "C1": -0.02, "C2": -0.02, "C3": 1.83, "C4": 1.25, "C5": -0.09, "C6": -0.03, "C7": -0.18, "C8": 1.28, "C9": 1.95, "C10": 0.03, "C11": 0.03, "C12": -0.03, "C13": -0.02}, "mean_basin_volumes_Å3": {"Ag": 19.3, "H": 6.4, "C": 8.5, "O": 15.2, "S": 19.4, "F": 14.9}}, "ground_state": {"method": "r²SCAN+rVV10", "program": "our DFT code", "energy_above_hull_meV_per_atom": 276, "magnetic_order": "none"}, "notes_on_the_results": {"notes": ["The basins leave out 4% of the cell, where the density is under 0.001 electrons per bohr³.", "The remaining notes are on the crystal's structure and ground state.", "Its volume ends 6% smaller than in the measured structure from which it began. The calculation leaves out thermal and zero-point expansion."]}, "run_times": {"this_property": ["Our DFT code, r²SCAN+rVV10 single point with Bader charges (70 atoms, 64 k-points): 65 s on 16 vCPUs (AMD EPYC)."]}}